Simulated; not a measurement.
{"material": "V(110) on Si-ended RuSi(111) (caesium chloride structure)", "family": "metal films on ceramics with which they would react", "design": {"metal": "V(110)", "substrate": "RuSi(111):Si"}, "interface": "V(110) on Si-ended RuSi(111) (caesium chloride structure)", "metal_structure": "bcc", "model": "A clean film on a clean face, at 0 K. It is strained to a common cell with at least six of its atoms to a layer, and never to a smaller one or a multiple of that, even where the two lattices match, so it usually meets the face at many different sites. The work of adhesion is the work to part them, or twice the metal's surface energy if that is less. The contact angle follows from it by the Young–Dupré equation.", "method": "r²SCAN+rVV10 with PAW at 450 eV, in the DFT code. The learned potential PET-MAD searched for the face's reconstruction and the film's placing, and DFT relaxed the lowest that it found, with the ceramic's lower half held and the film's outer layers rigid. There is no dipole correction. Each material's crystal and surface energy, and an insulator's band edges, were calculated once beforehand, and aren't among this design's timed runs.", "check_against_measurements": {"summary": "This method failed its check. On 45 pairs that would react, changes in the work of adhesion were 1.3 J/m² from those of liquid drops, mostly read at second hand, where 0.45 was allowed and predicting none gives 0.94. Under half of the large changes had the right sign. The drops' works were divided by 0.78, for temperature. A real drop lies on the products of its reaction, while this film lies on the unreacted crystal. The angle was not scored, and the height and any barrier are unchecked.", "properties": {}}, "warnings": ["This face's ending names its highest atoms, or an ionic crystal's highest cation, which needn't make up its whole outer plane."], "work_of_adhesion_J_per_m2": 4.3, "work_to_part_J_per_m2": 4.3, "work_to_part_before_sides_relax_J_per_m2": 5.13, "work_to_part_by_PET_MAD_J_per_m2": 3.89, "given_back_as_sides_relax_J_per_m2": {"film": 0.48, "ceramic": 0.35}, "contact_angle_degrees": 62, "metal_surface_energy_J_per_m2": 2.92, "ceramic_surface_energy_mean_of_both_faces_J_per_m2": 2.55, "first_layer_above_highest_ceramic_atom_angstrom": 1.74, "first_layer_to_nearest_ceramic_atom": {"V–Ru": {"least_angstrom": 2.63, "mean_angstrom": 2.92, "film_atoms": 9, "film_atoms_near_the_least": 4, "near_means_within_angstrom": 0.35}, "V–Si": {"least_angstrom": 2.33, "mean_angstrom": 2.46, "film_atoms": 9, "film_atoms_near_the_least": 9, "near_means_within_angstrom": 0.35}}, "in_the_top_angstrom_of_a_cell_of_the_bare_face": "1 Si and 1 Ru", "area_angstrom2": 58.6, "film_principal_strains": [0.0639, -0.0227], "angle_as_laid_between_film_shortest_in_plane_bond_and_face_shortest_repeat_degrees": 0.0, "k_mesh": [4, 3, 1], "crystals": ["RuSi is indexed in Pm-3m, with a = 2.908 Å, as DFT relaxed it. It started from the Materials Project's entry mp-381, which PET-MAD relaxed first."], "structure_relaxed_by_PET_MAD": {"cell_angstrom": [[6.169, 3.562, 0.0], [-4.113, 7.123, 0.0], [0.0, 0.0, 26.373]], "elements": ["Ru", "Ru", "Ru", "Ru", "Si", "Si", "Si", "Si", "Ru", "Ru", "Ru", "Ru", "Si", "Si", "Si", "Si", "Ru", "Ru", "Ru", "Ru", "Si", "Si", "Si", "Si", "Ru", "Ru", "Ru", "Ru", "Si", "Si", "Si", "Si", "Ru", "Ru", "Ru", "Ru", "Si", "Si", "Si", "Si", "V", "V", "V", "V", "V", "V", "V", "V", "V", "V", "V", "V", "V", "V", "V", "V", "V", "V", "V", "V", "V", "V", "V", "V", "V", "V", "V", "V", "V", "V", "V", "V", "V", "V", "V", "V"], "positions_angstrom": [[2.056, 5.936, 5.5], [-2.056, 5.936, 5.5], [4.113, 2.374, 5.5], [-0.0, 2.374, 5.5], [4.113, 7.123, 6.13], [-0.0, 7.123, 6.13], [6.169, 3.562, 6.13], [2.056, 3.562, 6.13], [-0.0, 4.749, 7.111], [2.056, 8.311, 7.111], [2.056, 1.187, 7.111], [4.113, 4.749, 7.111], [2.056, 5.936, 7.823], [-2.056, 5.936, 7.823], [4.113, 2.374, 7.823], [0.0, 2.374, 7.823], [-2.056, 3.562, 8.686], [-0.0, 7.123, 8.686], [0.0, 0.0, 8.686], [2.056, 3.562, 8.686], [-0.022, 4.746, 9.497], [2.047, 8.3, 9.494], [2.048, 1.19, 9.459], [4.142, 4.752, 9.494], [2.036, 5.94, 10.413], [-2.121, 5.887, 10.312], [4.18, 2.362, 10.373], [0.004, 2.422, 10.327], [-2.093, 3.552, 11.275], [0.02, 7.12, 11.292], [-0.001, -0.032, 11.252], [2.106, 3.586, 11.168], [-0.115, 4.777, 12.064], [2.006, 8.262, 12.272], [2.075, 1.189, 11.886], [4.214, 4.753, 12.016], [2.088, 5.73, 12.806], [-2.149, 6.073, 12.636], [3.966, 2.408, 12.833], [0.261, 2.464, 12.745], [5.628, 10.652, 14.247], [3.93, 8.514, 14.681], [8.42, 10.272, 14.934], [4.108, 12.901, 14.566], [2.442, 10.946, 14.216], [7.173, 12.572, 14.854], [6.881, 8.099, 14.568], [0.969, 13.321, 14.656], [5.548, 14.975, 14.535], [6.874, 10.37, 16.68], [5.36, 8.381, 16.659], [3.781, 6.389, 16.73], [5.538, 12.728, 16.666], [3.974, 10.775, 16.522], [2.419, 8.819, 16.747], [4.179, 15.07, 16.683], [2.588, 13.09, 16.627], [1.005, 11.16, 16.614], [5.443, 10.552, 18.769], [3.844, 8.573, 18.769], [8.414, 10.156, 18.769], [4.072, 12.926, 18.769], [2.473, 10.948, 18.769], [7.043, 12.531, 18.769], [6.814, 8.178, 18.769], [1.102, 13.322, 18.769], [5.672, 14.905, 18.769], [6.928, 10.354, 20.874], [5.329, 8.375, 20.874], [3.73, 6.397, 20.874], [5.557, 12.729, 20.874], [3.958, 10.75, 20.874], [2.359, 8.771, 20.874], [4.186, 15.103, 20.874], [2.587, 13.124, 20.874], [0.988, 11.146, 20.874]]}, "structure_relaxed_by_DFT": {"cell_angstrom": [[6.169, 3.562, 0.0], [-4.113, 7.123, 0.0], [0.0, 0.0, 26.373]], "elements": ["Ru", "Ru", "Ru", "Ru", "Si", "Si", "Si", "Si", "Ru", "Ru", "Ru", "Ru", "Si", "Si", "Si", "Si", "Ru", "Ru", "Ru", "Ru", "Si", "Si", "Si", "Si", "Ru", "Ru", "Ru", "Ru", "Si", "Si", "Si", "Si", "Ru", "Ru", "Ru", "Ru", "Si", "Si", "Si", "Si", "V", "V", "V", "V", "V", "V", "V", "V", "V", "V", "V", "V", "V", "V", "V", "V", "V", "V", "V", "V", "V", "V", "V", "V", "V", "V", "V", "V", "V", "V", "V", "V", "V", "V", "V", "V"], "positions_angstrom": [[2.056, 5.936, 5.5], [-2.056, 5.936, 5.5], [4.113, 2.374, 5.5], [-0.0, 2.374, 5.5], [4.113, 7.123, 6.13], [-0.0, 7.123, 6.13], [6.169, 3.562, 6.13], [2.056, 3.562, 6.13], [-0.0, 4.749, 7.111], [2.056, 8.311, 7.111], [2.056, 1.187, 7.111], [4.113, 4.749, 7.111], [2.056, 5.936, 7.823], [-2.056, 5.936, 7.823], [4.113, 2.374, 7.823], [0.0, 2.374, 7.823], [-2.056, 3.562, 8.686], [0.0, 7.123, 8.686], [0.0, 0.0, 8.686], [2.056, 3.562, 8.686], [-0.02, 4.752, 9.484], [2.047, 8.299, 9.482], [2.046, 1.188, 9.444], [4.138, 4.762, 9.476], [2.042, 5.958, 10.416], [-2.13, 5.883, 10.324], [4.183, 2.363, 10.384], [-0.004, 2.42, 10.339], [-2.088, 3.555, 11.281], [0.02, 7.122, 11.265], [0.0, -0.01, 11.22], [2.096, 3.597, 11.188], [-0.114, 4.778, 12.047], [1.995, 8.272, 12.276], [2.078, 1.182, 11.866], [4.215, 4.748, 12.018], [2.085, 5.788, 12.79], [-2.159, 6.068, 12.642], [3.965, 2.385, 12.808], [0.264, 2.456, 12.728], [5.689, 10.632, 14.181], [3.982, 8.504, 14.683], [8.407, 10.258, 14.944], [4.094, 12.873, 14.54], [2.388, 10.95, 14.156], [7.204, 12.595, 14.816], [6.896, 8.099, 14.536], [0.92, 13.316, 14.596], [5.546, 14.968, 14.5], [6.867, 10.35, 16.63], [5.388, 8.348, 16.6], [3.816, 6.374, 16.678], [5.538, 12.711, 16.623], [3.996, 10.768, 16.443], [2.433, 8.788, 16.702], [4.19, 15.044, 16.627], [2.614, 13.083, 16.57], [1.017, 11.148, 16.55], [5.466, 10.526, 18.645], [3.866, 8.548, 18.645], [8.436, 10.131, 18.645], [4.095, 12.901, 18.645], [2.495, 10.922, 18.645], [7.065, 12.505, 18.645], [6.836, 8.152, 18.645], [1.124, 13.297, 18.645], [5.694, 14.88, 18.645], [6.951, 10.329, 20.749], [5.351, 8.35, 20.749], [3.752, 6.371, 20.749], [5.58, 12.703, 20.749], [3.98, 10.724, 20.749], [2.381, 8.746, 20.749], [4.209, 15.078, 20.749], [2.61, 13.099, 20.749], [1.01, 11.12, 20.749]]}, "notes_on_the_results": {"warnings": ["By PET-MAD's energies of known phases, these two would react, by 0.24 eV an atom. This is their contact before any new phase has grown."]}, "run_times": ["search of a film's placings with PET-MAD (76 atoms): 65 s on 16 vCPUs (AMD EPYC).", "r²SCAN+rVV10 relaxation of a slab, 5 runs (36 to 76 atoms): 30 to 289 s each on 16 vCPUs (AMD EPYC, Intel Xeon)."]}